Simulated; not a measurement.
{"formula": "TmCo12B6", "space_group": "R-3m", "property": "magnetic ground state among collinear orders", "method": {"name": "r²SCAN", "program": "our DFT code", "known_error": "On metals of V to Ni other than oxides and halides in our tests, it told rightly whether a magnet has a net moment or is an antiferromagnet in 82 of 96, made strong magnets' net moments 14% too large on average, and gave moments to 13 of 22 that have no magnetic order. Its competing phases and elements may have used one too. Put on one zero, their energies agreed within 0.13 meV per atom in nine of ten, but about one magnetic run in fifty ended in another state."}, "notes": ["The moments are spins alone, and a site's is that within a sphere whose radius is about 0.4 of its atom's shortest bond.", "A label such as Co1 counts that element's sites, in the structure's order.", "Moments that are too large can reverse the polarisation's sign, as they do in iron.", "Tm is calculated as trivalent, with its 4f electrons held in the core, so their moment and levels are left out. Its PAW file is pslibrary's, regenerated with an added f projector that was set by agreement with VASP.", "r²SCAN puts the magnetic metals Cr, Fe and Co too low in energy beside many of their compounds, so one that has been made can seem unstable, most of all where that element is among its competing phases.", "In our tests r²SCAN made most magnetic metals' net moments too large, a few by over half. A weak moment can be several times too large, and even a large one may not be real."], "caution": "Some of these results are doubtful; see the notes after them.", "structure": {"cell": {"a": 9.322, "c": 7.335}, "sites": [["Tm", "3a", 0, 0, 0], ["Co", "18g", 0.3678, 0, 0.5], ["Co", "18h", 0.0903, 0.9097, 0.3657], ["B", "18h", 0.1499, 0.8501, 0.6185]], "relaxed_in": "r²SCAN", "starting_structure": "a calculated one from the Materials Project"}, "values": {"magnetic_order_without_4f_moments": "ferromagnetic", "kind_of_order_is_decided_in_this_method": false, "net_moment_without_4f_moments_μB_per_formula_unit": 9.57, "magnetisation_without_4f_moments_T": 0.61, "site_moments_without_4f_moments_μB": {"Tm": -0.09, "Co1": 0.46, "Co2": 1.35, "B": -0.06}, "spin_polarisation_at_fermi_level_percent_without_4f_moments": -31, "list_of_orders": [{"order": "parallel spins", "energy_meV_per_magnetic_atom": 0}, {"order": "spins opposed in 1/6 of the Co1–Co2 pairs at 2.45 Å, none of the Co2–Co2 pairs at 2.45 Å and 6% at 2.52 Å", "energy_meV_per_magnetic_atom": 6.8}, {"order": "spins opposed in none of the Co2–Co2 pairs at 2.45 Å and 1/3 at 2.52 Å (1.4 μB on only half of the Co)", "energy_meV_per_magnetic_atom": 53}]}, "measured": ["The measured magnetic order is ferrimagnetic (quoted by Vallet-Simond et al., Journal of Applied Physics, 2024). The calculation holds the 4f electrons of Tm in the core, and so leaves out their moments.", "A real order can be non-collinear, or repeat over a longer distance than any of the few arrangements that are calculated."], "ground_state": {"method": "r²SCAN", "program": "our DFT code", "energy_above_hull_meV_per_atom": 32}, "notes_on_the_results": {"notes": ["By their coarse meshes of k-points, the list's energies can be several meV off.", "The polarisation is averaged over about 0.1 eV, and is negative since it favours the minority spin.", "The magnetic order is undecided, since the lowest states are too close to rank with confidence. One of them has opposed spins and no net moment, and the values are for another.", "This is the lowest state found from 11 collinear starts. The list's distances and energies, per magnetic atom, are from rougher runs with fewer k-points, on the structure relaxed from parallel spins. With the two compared states relaxed and with the full k-points, the best other state lies 3.7 meV per magnetic atom higher. The best other state turns over less often than the simplest orders do, as with two layers up and two down, or unevenly, as with one spin in four. Against parallel spins, the lowest of the simplest lies at +40 meV per magnetic atom with the full k-points. The list leaves out further states, from +76 up. The atoms that count as magnetic here are half of the Co."]}}